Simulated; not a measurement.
{"formula": "ZnCo2O4", "space_group": "Fd-3m", "property": "the optical frequencies, with the atoms that move in each", "method": {"name": "lattice dynamics at Γ, starting from the crystal as relaxed in revPBE+D3", "program": "our DFT code", "run_in": "revPBE+D3", "as_run": ["Our DFT code calculated the vibrations at Γ by perturbation theory in revPBE+D3, for the relaxed crystal."], "in_general": "The harmonic frequencies at the zone centre of the primitive cell are calculated in the ground state's own method and magnetic order, for a metal or an insulator. They leave out the longitudinal shift, anharmonicity and the rest of the zone, so they can't show that a crystal is stable. Against 15 or more crystals' measurements, r²SCAN's and HSE06's highest frequency was typically 2 or 3% off, more if soft. Our DFT code gives the force constants, or VASP the forces on displaced atoms, from which our own scripts take them. The scripts impose the crystal's symmetry and the acoustic sum rule, and find the modes."}, "notes": ["Our DFT code calculated the vibrations at Γ by perturbation theory in revPBE+D3, for the relaxed crystal."], "values": {"lowest_optical_vibration_at_Γ_in_cm⁻¹": 176, "highest_vibration_at_Γ_without_the_longitudinal_shift_in_cm⁻¹": 692}, "structure": {"origin_choice": 2, "cell": {"a": 8.112}, "sites": [["Zn", "8a", 0.125, 0.125, 0.125], ["Co", "16d", 0.5, 0.5, 0.5], ["O", "32e", 0.2643, 0.2643, 0.2643]], "relaxed_in": "revPBE+D3", "starting_structure": "a calculated one from the Materials Project"}, "notes_on_the_results": {"notes": ["Optical vibrations at Γ in cm⁻¹, each with the element that has the largest share of its kinetic energy: 176 (×3, 94% Zn), 194 (×3, 64% Zn), 233 (×3, 77% Co), 358 (×2, 97% Co), 379 (×3, 84% Co), 436 (×3, 100% O), 461 (×2, 100% O), 465 (100% Co), 503 (×3, 77% O), 506 (×3, 97% O), 515 (×2, 97% O), 561 (×3, 68% O), 602 (×3, 98% O), 630 (×3, 88% O), 671 (100% O), 692 (100% O). In a polar crystal these are the transverse frequencies.", "Each element's frequency in cm⁻¹, if one of its atoms moved in every primitive cell, all in step, with the other atoms held, as a root mean square over sites and directions: Zn 210, Co 366 and O 525. The root mean square of all the frequencies at Γ, with the three acoustic ones as zero, is 449 cm⁻¹."]}, "run_times": {"this_calculation": ["Our DFT code, revPBE+D3 DFPT Γ-point phonons with their ground state (14 atoms, 6×6×6 k-mesh): 21 s on 16 vCPUs (AMD EPYC)."]}}